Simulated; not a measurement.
{"formula": "ZrS2", "space_group": "R-3m", "property": "band gap under pressure", "method": {"name": "r²SCAN+rVV10, from cells of slightly less and more volume with the shape and atoms relaxed, at 0 K", "program": "dft", "known_error": "In our tests of r²SCAN on nine mostly stiff crystals without moments, the gap's dE/d ln V was on average 1.0 eV from the measured one and its dE/dP 7 meV per GPa, though a soft crystal's error per GPa can be many times that."}, "notes": ["Its molecules, chains or layers are only weakly bound to one another, so the modulus, and any slope per GPa, is rough."], "caution": "The crystal's structure or ground state is in some doubt; see the notes after the results.", "structure": {"cell": {"a": 3.679, "c": 17.975}, "sites": [["Zr", "3a", 0, 0, 0], ["S", "6c", 0, 0, 0.2532]], "relaxed_in": "r²SCAN+rVV10", "starting_structure": "a calculated one from the Alexandria database"}, "values": {"gap_slope_with_pressure_meV_per_GPa": -181, "gap_slope_with_log_volume_eV": 4.94, "least_direct_gap_slope_with_log_volume_eV": 3.75, "hydrostatic_bulk_modulus_GPa": 27.3}, "measured": ["Measured on ZrS2 (P-3m1): bulk modulus 32.7 GPa (powder, synchrotron XRD without pressure medium)."], "ground_state": {"method": "r²SCAN+rVV10", "program": "dft", "energy_above_hull_meV_per_atom": 8, "band_gap_eV": 1.09, "magnetic_order": "none"}, "notes_on_the_results": {"notes": ["With 2% less and more volume (steps of 0.02 in ln V), and the shape and atoms relaxed, the pressure changes by +0.62 and −0.48 GPa, which is a bulk modulus of 27.3 GPa. Each 1% of volume changes a by 0.11% and c by 0.78%.", "The r²SCAN+rVV10 gap changes by −100 meV when squeezed and by +98 meV when stretched, so dE/d ln V is 4.94 eV and dE/dP is −180.8 meV per GPa.", "The least direct gap changes by −76 meV when squeezed and by +74 meV when stretched, so its dE/d ln V is 3.75 eV and its dE/dP is −137.1 meV per GPa.", "The remaining notes are on the crystal's structure and ground state.", "The crystal lies 8 meV per atom above another structure of this formula, in space group P-3m1.", "At its size, the gap in r²SCAN+rVV10 is typically 20 to 40% too narrow, by our tests, and can be under half the real one."]}, "run_times": {"this_property": ["r²SCAN+rVV10 relaxation in a fixed cell, 5 runs (3 atoms, 500 k-points): from 6 s (3 steps) to 7 s (2 steps) on 4 vCPUs (AMD EPYC), summing to 33 s.", "r²SCAN+rVV10 single point with band energies, 3 runs (3 atoms): from 4 s to 5 s (both of those: 108 k-points, bands at 37 k-points) on 4 vCPUs (AMD EPYC), summing to 14 s.", "Together these used 3.1 vCPU-minutes."]}}